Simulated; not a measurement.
{"material": "amorphous SiO₂/largely crystalline HfO₂ with an oxide layer of Te, at 10.9×10¹⁴ cations/cm²", "family": "thinner and thicker dipole layers between amorphous silica and largely crystalline hafnia", "design": {"dopant": "Te", "codopant": null, "share": 50, "cations": 12}, "added_cations_1e14_per_cm2": {"Te": 10.88}, "method": "Learned potentials made this structure. NEP89 quenched the two films, and PET-MAD relaxed them, and then, with every mass set to 25 u, melted the middle of the stack at 5000 K, held it at 3200 K for 4.5 ps, cooled it to 1400 K in 9 ps and then to 100 K, and relaxed it. r²SCAN at 500 eV (PAW, Γ point, dipole correction) then relaxed it for up to 12 steps, towards 0.12 eV/Å. Atoms tagged 0 stayed where the potentials put them, and those tagged 2 moved as one body. The undoped stacks' and crystalline oxides' values were calculated beforehand in the DFT code, with the same PAW files. A threshold shift is the vacuum step of a blank, which is the same stack with a layer of HfO₂, less this stack's. The blank's layer has as many cations as this one. What HSE06 adds to the blank is taken from a blank with eight. No cell was tested for whether bonds still join the silica to the hafnia.", "check_against_measurements": "At this dose the method failed its check. With La, Al and Y, mean shifts from the blank were 0.37 V off, where predicting no shift gives 0.29, though the three came out in the measured order. From the stack with no layer, which wasn't the check's zero, they were 0.20 V off. The measured values were interpolated or scaled from other doses, and the other elements and quantities are unchecked at this one. No measured shift was compared for Te.", "limits": "There is no silicon channel, gate metal or fixed charge, and the layer was put at the interface by hand. The potentials have no explicit long-range electrostatics. PET-MAD's energies favour large dipoles more than r²SCAN's do, so it probably exaggerates differences between layers. The slab's free faces can set its gap. The melt's height is fixed by an assumed volume for each oxide, which the added thickness mostly repeats.", "note": "This is one small glass. Its step scatters from glass to glass by 0.6 to 1.2 V, depending on the layer, so only the mean of many is a prediction. A state's shares are as the DFT code divides it among the atoms, and another division would give other shares.", "zero_of_the_shifts": "The blank only adds HfO₂ to HfO₂, which should shift nothing, yet its vacuum step lies 0.41 ± 0.05 V from that of the stack with no layer, for an unknown cause. So the zero of these shifts is unsure by about that much, and those from the blank were mostly more negative than the measured ones.", "threshold_shift_of_all_cells_V": {"mean": -0.941, "standard_error": 0.08, "cells": 128, "mean_from_the_stack_with_no_layer": -0.531}, "r2SCAN": {"vacuum_step_hafnia_less_silica_eV": -0.519, "slab_gap_eV": 3.119, "highest_filled_state_shares": {"O": 0.78, "Si": 0.0, "Hf": 0.01, "Te": 0.2}, "lowest_empty_state_shares": {"O": 0.43, "Si": 0.01, "Hf": 0.01, "Te": 0.56}, "threshold_shift_V": -0.549, "largest_force_left_eV_per_angstrom": 0.117, "dopants": {"Te": {"effective_coordination_number": 3.46, "oxygen_bond_angstrom": 1.948, "share_of_its_oxygens_on_Si": 0.12, "share_of_its_oxygens_on_Hf": 0.47}}, "Si_O_Si_bridges": 46, "oxygens_on_one_Si": 4, "O_O_bonds": 0}, "structure_from_the_learned_potentials": {"cell_angstrom": [10.5, 10.5, 32.0], "elements": "O O Si O Si O Si O O O O Si O Si O O Si O O O O O O Si O O O O Si O O O Si Si Si O O Si O O Si O Si O O Si Si O O Si O Si Si O Si Si O O O O O O O O O O O Si O O Si Si Hf O O Hf O Hf Hf O O O O O O Hf O Hf O O O O O Hf Hf O Hf Hf O O Hf Hf O O Hf Hf Hf O O Hf O Hf O O O O O O Hf Hf O O O Hf O Hf O O O O O O O O O O O O Hf O O O Hf Hf O O O Te Te Te O O Te Te O Te O O O O O O O O Te O O O Te O O O Te O Te Te O Te O O", "tags": "111000110001001010101111110011110111101001001100010100001011100110110101222222112212222211212222122111211211212111222212121211211121111121121121111111111111111111111111111111111111", "positions_angstrom": [[7.211, 2.736, 10.403], [3.397, 5.692, 10.005], [0.125, 5.576, 11.968], [10.055, 2.446, 9.112], [4.059, 4.326, 6.162], [10.076, 6.903, 7.954], [2.505, 6.745, 10.834], [8.11, 1.369, 12.521], [9.13, 8.247, 6.075], [6.52, 6.773, 7.917], [8.006, 0.011, 6.007], [4.472, 8.929, 10.778], [5.602, 4.932, 6.096], [1.937, 6.441, 5.854], [1.38, 7.42, 9.877], [5.473, 0.71, 6.744], [6.562, 5.388, 12.086], [7.048, 4.171, 8.149], [7.305, 4.023, 12.667], [9.766, 10.467, 7.86], [8.849, 0.324, 10.25], [5.644, 8.068, 10.115], [3.801, 9.72, 9.528], [3.073, 0.664, 9.566], [4.811, 3.54, 9.583], [9.813, 6.972, 11.817], [3.003, 5.303, 5.316], [2.064, 6.485, 7.479], [8.838, 0.084, 11.826], [10.28, 4.318, 16.124], [2.017, 3.5, 9.548], [2.122, 7.055, 17.485], [3.913, 1.186, 6.588], [8.376, 7.649, 11.526], [6.398, 3.891, 9.596], [4.931, 9.965, 11.951], [1.719, 5.955, 12.008], [9.46, 9.825, 6.37], [6.577, 5.246, 10.473], [7.665, 1.368, 8.202], [1.809, 9.397, 6.112], [8.11, 7.733, 9.921], [6.841, 5.403, 7.093], [6.835, 9.361, 8.12], [8.204, 9.143, 12.169], [0.502, 3.292, 10.124], [6.793, 7.977, 8.976], [0.389, 10.054, 5.586], [3.007, 0.001, 5.879], [4.411, 0.982, 12.311], [3.948, 2.685, 5.87], [3.412, 4.288, 9.21], [1.074, 7.456, 8.315], [0.328, 6.162, 5.549], [9.141, 1.09, 8.876], [9.542, 6.713, 6.427], [8.091, 10.19, 19.091], [3.537, 4.511, 7.643], [3.76, 1.451, 10.835], [5.608, 2.094, 12.374], [10.364, 4.707, 10.593], [3.166, 1.264, 8.034], [1.465, 8.93, 7.674], [0.57, 2.438, 11.505], [3.411, 7.915, 11.452], [2.218, 7.992, 5.349], [10.386, 10.476, 12.261], [7.092, 2.532, 12.011], [8.254, 5.712, 6.314], [1.543, 0.45, 10.144], [6.946, 0.243, 7.25], [1.039, 0.901, 11.632], [9.88, 8.762, 26.247], [2.876, 2.265, 24.678], [8.125, 4.669, 26.673], [8.128, 0.855, 25.158], [9.874, 2.267, 24.675], [4.627, 0.855, 25.161], [1.147, 4.956, 21.267], [6.354, 0.879, 21.118], [2.876, 7.513, 24.662], [1.128, 9.907, 26.679], [6.493, 5.89, 21.236], [8.131, 9.911, 26.679], [9.878, 4.986, 24.859], [6.378, 8.764, 26.251], [6.376, 10.24, 24.869], [1.129, 6.101, 25.141], [0.114, 3.094, 20.52], [9.711, 5.764, 21.224], [4.624, 9.911, 26.684], [6.551, 6.623, 15.778], [9.883, 7.513, 24.659], [2.878, 3.518, 26.26], [6.377, 3.522, 26.255], [8.125, 2.225, 26.631], [2.882, 2.398, 22.578], [9.876, 3.52, 26.257], [9.879, 10.24, 24.863], [1.073, 8.819, 22.252], [4.689, 10.156, 21.307], [4.581, 4.986, 21.334], [4.629, 2.223, 26.635], [4.644, 1.049, 23.017], [6.412, 7.596, 22.575], [1.128, 0.854, 25.157], [10.064, 2.128, 22.465], [1.067, 6.371, 22.971], [1.127, 7.465, 26.617], [9.726, 7.464, 22.552], [1.128, 4.663, 26.675], [4.023, 2.413, 19.429], [8.14, 1.224, 22.948], [4.653, 8.194, 15.497], [6.378, 4.987, 24.853], [8.13, 7.471, 26.613], [6.373, 2.266, 24.674], [2.879, 4.984, 24.861], [2.889, 7.743, 22.565], [8.128, 6.104, 25.139], [1.022, 5.133, 19.115], [4.629, 4.668, 26.675], [5.287, 2.642, 17.837], [2.877, 8.762, 26.249], [1.212, 1.122, 23.034], [7.982, 10.141, 21.195], [1.123, 2.22, 26.632], [4.632, 6.368, 22.959], [3.341, 8.67, 20.676], [4.583, 8.879, 22.882], [6.38, 7.516, 24.661], [7.826, 2.262, 16.348], [1.085, 3.608, 22.747], [0.052, 0.975, 18.522], [2.836, 6.209, 21.2], [2.918, 3.708, 20.886], [4.631, 7.47, 26.613], [8.097, 6.391, 23.097], [6.268, 2.37, 22.476], [2.877, 10.238, 24.866], [4.428, 5.586, 19.34], [9.512, 8.57, 20.728], [4.628, 6.102, 25.14], [3.258, 7.129, 19.272], [10.349, 4.761, 13.318], [6.163, 9.986, 16.727], [5.133, 4.479, 15.12], [9.644, 3.468, 14.656], [0.375, 2.866, 18.577], [6.948, 3.481, 17.409], [6.315, 8.833, 20.958], [4.547, 0.339, 19.029], [4.601, 6.273, 16.03], [6.747, 8.551, 15.426], [9.902, 0.502, 21.217], [0.65, 9.559, 20.468], [3.278, 1.188, 20.948], [7.354, 6.75, 12.414], [2.662, 3.169, 14.959], [4.61, 3.606, 22.908], [5.076, 5.564, 12.641], [2.216, 0.816, 12.745], [1.133, 7.523, 19.799], [7.995, 3.174, 19.005], [2.295, 1.357, 14.68], [8.284, 8.504, 16.569], [8.07, 3.559, 21.897], [3.221, 6.035, 14.588], [9.121, 10.224, 17.551], [0.339, 1.938, 14.474], [2.258, 2.549, 18.464], [8.119, 8.86, 22.78], [8.031, 4.844, 20.508], [5.544, 3.292, 20.611], [3.827, 4.433, 13.708], [4.371, 9.908, 17.379], [4.58, 8.252, 18.222], [0.38, 6.785, 18.169], [4.152, 1.074, 13.963], [10.489, 8.971, 18.086]]}, "structure_after_r2SCAN": {"cell_angstrom": [10.5, 10.5, 32.0], "elements": "O O Si O Si O Si O O O O Si O Si O O Si O O O O O O Si O O O O Si O O O Si Si Si O O Si O O Si O Si O O Si Si O O Si O Si Si O Si Si O O O O O O O O O O O Si O O Si Si Hf O O Hf O Hf Hf O O O O O O Hf O Hf O O O O O Hf Hf O Hf Hf O O Hf Hf O O Hf Hf Hf O O Hf O Hf O O O O O O Hf Hf O O O Hf O Hf O O O O O O O O O O O O Hf O O O Hf Hf O O O Te Te Te O O Te Te O Te O O O O O O O O Te O O O Te O O O Te O Te Te O Te O O", "tags": "111000110001001010101111110011110111101001001100010100001011100110110101222222112212222211212222122111211211212111222212121211211121111121121121111111111111111111111111111111111111", "positions_angstrom": [[7.289, 2.747, 10.358], [3.378, 5.666, 10.016], [0.124, 5.526, 12.031], [10.055, 2.446, 9.112], [4.059, 4.326, 6.162], [10.076, 6.903, 7.954], [2.491, 6.727, 10.848], [8.194, 1.359, 12.489], [9.13, 8.247, 6.075], [6.52, 6.773, 7.917], [8.006, 0.011, 6.007], [4.475, 8.91, 10.77], [5.602, 4.932, 6.096], [1.937, 6.441, 5.854], [1.377, 7.407, 9.876], [5.473, 0.71, 6.744], [6.559, 5.331, 12.087], [7.048, 4.171, 8.149], [7.398, 4.005, 12.629], [9.766, 10.467, 7.86], [8.823, 0.291, 10.221], [5.641, 8.047, 10.104], [3.829, 9.718, 9.517], [3.066, 0.642, 9.556], [4.823, 3.515, 9.57], [9.764, 6.896, 11.854], [3.003, 5.303, 5.316], [2.064, 6.485, 7.479], [8.831, 0.028, 11.794], [10.362, 4.17, 16.185], [2.027, 3.467, 9.55], [2.419, 6.361, 17.458], [3.913, 1.186, 6.588], [8.344, 7.604, 11.53], [6.41, 3.882, 9.594], [4.951, 9.954, 11.926], [1.704, 5.962, 12.032], [9.46, 9.825, 6.37], [6.57, 5.231, 10.468], [7.665, 1.368, 8.202], [1.809, 9.397, 6.112], [8.107, 7.708, 9.918], [6.841, 5.403, 7.093], [6.835, 9.361, 8.12], [8.162, 9.107, 12.15], [0.525, 3.239, 10.157], [6.793, 7.977, 8.976], [0.389, 10.054, 5.586], [3.007, 0.001, 5.879], [4.489, 0.993, 12.232], [3.948, 2.685, 5.87], [3.418, 4.268, 9.215], [1.074, 7.456, 8.315], [0.328, 6.162, 5.549], [9.141, 1.09, 8.876], [9.542, 6.713, 6.427], [8.421, 9.479, 19.109], [3.537, 4.511, 7.643], [3.72, 1.45, 10.833], [5.71, 2.056, 12.248], [10.383, 4.636, 10.663], [3.166, 1.264, 8.034], [1.465, 8.93, 7.674], [0.625, 2.337, 11.507], [3.412, 7.899, 11.442], [2.218, 7.992, 5.349], [10.371, 10.356, 12.194], [7.196, 2.527, 11.965], [8.254, 5.712, 6.314], [1.547, 0.377, 10.12], [6.946, 0.243, 7.25], [1.052, 0.782, 11.629], [10.209, 7.993, 26.221], [3.205, 1.495, 24.653], [8.454, 3.899, 26.648], [8.458, 0.085, 25.133], [10.203, 1.498, 24.65], [4.956, 0.085, 25.136], [1.484, 4.21, 21.23], [6.681, 0.114, 21.107], [3.206, 6.743, 24.636], [1.457, 9.137, 26.653], [6.838, 5.088, 21.212], [8.46, 9.142, 26.654], [10.207, 4.216, 24.834], [6.708, 7.994, 26.225], [6.706, 9.47, 24.844], [1.459, 5.331, 25.116], [0.432, 2.379, 20.425], [10.062, 5.008, 21.207], [4.954, 9.141, 26.659], [6.81, 6.003, 15.731], [10.212, 6.744, 24.634], [3.208, 2.749, 26.234], [6.706, 2.752, 26.229], [8.455, 1.456, 26.605], [3.203, 1.631, 22.554], [10.205, 2.75, 26.232], [10.208, 9.47, 24.838], [1.418, 8.07, 22.246], [5.021, 9.39, 21.293], [4.908, 4.227, 21.301], [4.958, 1.454, 26.61], [4.97, 0.291, 22.991], [6.75, 6.826, 22.554], [1.457, 0.084, 25.132], [10.381, 1.372, 22.443], [1.409, 5.611, 22.945], [1.457, 6.695, 26.592], [10.063, 6.694, 22.537], [1.457, 3.893, 26.65], [4.332, 1.655, 19.413], [8.466, 0.467, 22.923], [4.991, 7.647, 15.51], [6.707, 4.217, 24.828], [8.46, 6.701, 26.587], [6.702, 1.496, 24.649], [3.209, 4.214, 24.836], [3.233, 6.976, 22.55], [8.458, 5.334, 25.114], [1.428, 4.441, 19.074], [4.958, 3.898, 26.65], [5.568, 1.888, 17.77], [3.207, 7.992, 26.224], [1.533, 0.369, 23.007], [8.313, 9.386, 21.2], [1.453, 1.45, 26.606], [4.965, 5.607, 22.925], [3.676, 7.905, 20.665], [4.92, 8.121, 22.876], [6.709, 6.747, 24.635], [8.125, 1.892, 16.234], [1.392, 2.845, 22.692], [0.35, 0.292, 18.473], [3.169, 5.453, 21.176], [3.239, 2.949, 20.856], [4.961, 6.7, 26.587], [8.432, 5.616, 23.068], [6.592, 1.61, 22.447], [3.207, 9.468, 24.84], [4.763, 4.855, 19.311], [9.855, 7.824, 20.728], [4.958, 5.333, 25.115], [3.564, 6.374, 19.248], [10.388, 4.708, 13.387], [6.469, 9.347, 16.745], [5.237, 4.027, 14.942], [9.698, 3.36, 14.72], [0.708, 2.15, 18.513], [7.139, 2.895, 17.414], [6.65, 8.069, 20.948], [4.884, -0.393, 19.016], [4.849, 5.728, 16.009], [7.094, 7.922, 15.471], [10.236, -0.244, 21.196], [0.995, 8.801, 20.482], [3.595, 0.423, 20.931], [7.289, 6.732, 12.407], [2.612, 3.079, 14.948], [4.934, 2.852, 22.879], [5.074, 5.381, 12.644], [2.166, 0.579, 12.771], [1.457, 6.8, 19.791], [8.201, 2.492, 18.957], [2.294, 1.258, 14.641], [8.544, 7.772, 16.686], [8.41, 2.793, 21.825], [3.371, 5.705, 14.65], [9.436, 9.502, 17.577], [0.374, 1.824, 14.449], [2.575, 1.816, 18.4], [8.449, 8.092, 22.774], [8.38, 4.104, 20.463], [5.837, 2.508, 20.576], [3.839, 4.161, 13.647], [4.67, 9.223, 17.357], [4.839, 7.562, 18.184], [0.703, 6.047, 18.157], [4.131, 1.265, 13.82], [10.797, 8.271, 18.075]]}, "run_times": ["melt and quench of 2 cells with the learned potential PET-MAD, 64 runs (180 atoms): 2,871 to 10,060 s each on 4 vCPUs (AMD EPYC, Intel Xeon).", "r²SCAN relaxation, 128 runs (180 atoms): 181 to 1,734 s each on 16 vCPUs (AMD EPYC, Intel Xeon).", "HSE06 single point, 4 runs (180 atoms): 1,315 to 2,470 s each on 16 vCPUs (Intel Xeon)."]}